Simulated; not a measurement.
{"formula": "SrCaPtZn", "space_group": "Amm2", "property": "orbital make-up of the electronic states", "method": {"name": "r²SCAN, with Löwdin's projections of the states", "program": "our DFT code", "known_error": "In our tests on 61 crystals, our DFT code and VASP agreed within 0.05 eV on a centre and 1 point on a share nine times in ten, but another choice of orbitals often changes a share by 10 to 60% of itself, and typically moves a centre by 0.1 eV, or by 0.3 for an early metal's d and 0.7 for a metal's p."}, "notes": ["Our DFT code projects the states on free atoms' orbitals, made orthogonal by Löwdin's method, and our own script averages over energy, so counts and shares are approximate.", "A shell's centre is the mean energy of the middle 80% of its filled states, over all its element's atoms, and its marks are the means around their 10% and 90% points. Its count includes its share of the bonds, so a formally empty shell has one too.", "In our tests against measurement (in arXiv:1505.05245 and arXiv:2007.11150), r²SCAN put the d states of Zn and Cd 1.6 to 3.2 eV too high.", "Energies are from the Fermi level, and states are counted down to −12 eV, or −17 for Zn 3d. A shell may have gaps between its marks, so its centre is a mean and needn't be a level. Weight in a distant band can pull a mark far out, and the centre too.", "Densities of states are of both spins, and are converged to about 5%, except beside narrow peaks and in dips. Those at the Fermi level are averaged over about 0.1 eV, so beside a steep edge they take in its tail.", "The empty d shells of Sr and Ca are projected on for the shares, and not for the counts.", "The d shells of Sr and Ca are wide enough to take in part of the neighbours' states, so their weight at the Fermi level can be too high.", "These states are calculated without spin–orbit coupling, which would split Pt 5d."], "caution": "Some of these results are doubtful; see the notes after them.", "structure": {"cell": {"a": 4.35, "b": 4.365, "c": 11.163}, "sites": [["Sr", "2a", 0, 0, 0], ["Ca", "2b", 0.5, 0, 0.2846], ["Pt", "2a", 0, 0, 0.7113], ["Zn", "2b", 0.5, 0, 0.5939]], "relaxed_in": "r²SCAN", "starting_structure": "a calculated one from the Alexandria database"}, "values": {"filled_shells": {"Pt 5d": {"electrons_per_atom": 9.5, "centre_eV": -3.0, "lower_mark_eV": -3.7, "upper_mark_eV": -2.3}, "Zn 3d": {"electrons_per_atom": 10.0, "centre_eV": -7.47, "lower_mark_eV": -7.6, "upper_mark_eV": -7.4}}, "states_at_the_fermi_level_per_eV_per_atom": 0.56, "mean_states_per_eV_per_atom_in_ranges_from_the_fermi_level": {"−1.5 to 0 eV": 0.33, "−0.3 to 0 eV": 0.46, "0 to 0.3 eV": 0.65, "0 to 1.5 eV": 0.78}, "shares_at_the_fermi_level_percent": {"Sr 4d": 30, "Ca 3d": 19, "Pt 5d": 6, "the rest": 45}, "states_at_the_fermi_level_per_eV_per_atom_of_its_element": {"Sr 4d": 0.66, "Ca 3d": 0.43, "Pt 5d": 0.13, "Zn 3d": 0.008}}, "ground_state": {"method": "r²SCAN", "program": "our DFT code", "energy_above_hull_meV_per_atom": 23, "magnetic_order": "none"}, "notes_on_the_results": {"notes": ["Within 1.5 eV of the Fermi level the density of states, per eV and atom and averaged over about 0.1 eV, is highest (1.06) at +1.05 eV. Within 1.5 eV of the Fermi level it is lowest (0.11) at −1.45 eV.", "The rest of the states lies in shells that aren't named, such as most elements' outer s, or in no orbital, as between the atoms. At the Fermi level it is so large that the named shells are a poor description. Most metals' empty p shells aren't projected on, so their neighbours' counts and shares take in part of that weight."]}, "run_times": {"this_property": ["Our DFT code, r²SCAN single point with density of states, 2 runs (4 atoms, 648 k-points, 3,840-point k-mesh for the density of states): 20 to 24 s each on 16 vCPUs (AMD EPYC).", "Of these, the runs added for the analysis of the shells (methods run: r²SCAN) used 5.3 vCPU-minutes.", "Of these, the runs added for the analysis of the Fermi level (methods run: r²SCAN) used 6.4 vCPU-minutes.", "A calculation may also rest on runs that weren't added for it."]}}